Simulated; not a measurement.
{"formula": "Mg5InAl", "space_group": "C2/c", "property": "orbital make-up of the electronic states", "method": {"name": "r²SCAN, with Löwdin's projections of the states", "program": "our DFT code", "known_error": "In our tests on 61 crystals, our DFT code and VASP agreed within 0.05 eV on a centre and 1 point on a share nine times in ten, but another choice of orbitals often changes a share by 10 to 60% of itself, and typically moves a centre by 0.1 eV, or by 0.3 for an early metal's d and 0.7 for a metal's p."}, "notes": ["Our DFT code projects the states on free atoms' orbitals, made orthogonal by Löwdin's method, and our own script averages over energy, so counts and shares are approximate.", "A shell's centre is the mean energy of the middle 80% of its filled states, over all its element's atoms, and its marks are the means around their 10% and 90% points. Its count includes its share of the bonds, so a formally empty shell has one too.", "Energies are from the Fermi level, and states are counted down to −17 eV. A shell may have gaps between its marks, so its centre is a mean and needn't be a level. Weight in a distant band can pull a mark far out, and the centre too.", "Densities of states are of both spins, and are converged to about 5%, except beside narrow peaks and in dips. Those at the Fermi level are averaged over about 0.1 eV, so beside a steep edge they take in its tail.", "These states are calculated without spin–orbit coupling, which would split In 5p."], "caution": "Some of these results are doubtful; see the notes after them.", "values": {"filled_shells": {"In 5s": {"electrons_per_atom": 1.7, "centre_eV": -5.75, "lower_mark_eV": -7.7, "upper_mark_eV": -2.0}, "In 5p": {"electrons_per_atom": 3.5, "centre_eV": -2.6, "lower_mark_eV": -5.2, "upper_mark_eV": -0.7}, "Al 3p": {"electrons_per_atom": 3.4, "centre_eV": -2.51, "lower_mark_eV": -5.0, "upper_mark_eV": -0.6}}, "states_at_the_fermi_level_per_eV_per_atom": 0.35, "mean_states_per_eV_per_atom_in_ranges_from_the_fermi_level": {"−1.5 to 0 eV": 0.36, "−0.3 to 0 eV": 0.35, "0 to 0.3 eV": 0.36, "0 to 1.5 eV": 0.42}, "shares_at_the_fermi_level_percent": {"Al 3p": 16, "In 5p": 15, "In 5s": 3, "the rest": 65}, "states_at_the_fermi_level_per_eV_per_atom_of_its_element": {"In 5s": 0.082, "In 5p": 0.37, "Al 3p": 0.4}}, "structure": {"cell": {"a": 7.709, "b": 8.273, "c": 10.246, "beta": 107.91}, "sites": [["Mg", "4e", 0, 0.1503, 0.25], ["Mg", "8f", 0.1103, 0.3514, 0.5338], ["Mg", "8f", 0.203, 0.1944, 0.8386], ["In", "4a", 0, 0, 0], ["Al", "4e", 0, 0.495, 0.25]], "relaxed_in": "r²SCAN", "starting_structure": "a calculated one from the Alexandria database"}, "ground_state": {"method": "r²SCAN", "program": "our DFT code", "energy_above_hull_meV_per_atom": 94, "magnetic_order": "none"}, "notes_on_the_results": {"notes": ["Within 1.5 eV of the Fermi level the density of states, per eV and atom and averaged over about 0.1 eV, is highest (0.47) at +1.00 eV. Within 1.5 eV of the Fermi level it is lowest (0.32) at −1.15 eV.", "The rest of the states lies in shells that aren't named, such as most elements' outer s, or in no orbital, as between the atoms. At the Fermi level it is so large that the named shells are a poor description. Most metals' empty p shells aren't projected on, so their neighbours' counts and shares take in part of that weight."]}, "run_times": {"this_property": ["Our DFT code, r²SCAN single point with density of states (14 atoms, 196 k-points, 1,008-point k-mesh for the density of states): 24 s on 16 vCPUs (AMD EPYC)."]}}